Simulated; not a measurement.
{"formula": "Mg3PtIn", "space_group": "Pmmn", "property": "electric field gradients and quadrupole couplings", "method": {"name": "r²SCAN", "program": "dft", "known_error": "These runs use's own PAW data, which differ from the ground state's."}, "notes": ["The gradients are for atoms at rest. Vzz is the tensor's principal value of largest size. A coupling is the size of eQVzz/h, for the isotope's tabulated quadrupole moment Q (Stone, IAEA, INDC(NDS)-0833, 2021). A site's number counts its element's sites in the structure's order.", "Spin–orbit coupling is left out, which can move the gradients at and beside Pt and In. In our tests it moved some heavy elements' by next to nothing, and Bi's in Bi₂Se₃ by over half.", "We haven't compared a gradient at Pt with measurement, so the known error doesn't cover it."], "caution": "Some of these results are doubtful; see the notes after them.", "structure": {"origin_choice": 2, "cell": {"a": 4.546, "b": 7.884, "c": 5.694}, "sites": [["Mg", "2a", 0.25, 0.25, 0.2545], ["Mg", "4e", 0.25, 0.0596, 0.8038], ["Pt", "2b", 0.25, 0.75, -0.0132], ["In", "2b", 0.25, 0.75, 0.4577]], "relaxed_in": "r²SCAN", "starting_structure": "a calculated one from the Alexandria database"}, "values": {"sites": {"Mg1": {"Vzz_1e21_V_per_m2": 3.27, "asymmetry": 0.45, "isotope": "25Mg", "quadrupole_coupling_size_MHz": 15.7, "highest_NQR_line_MHz": 4.55}, "Mg2": {"Vzz_1e21_V_per_m2": -1.12, "asymmetry": 0.12, "isotope": "25Mg", "quadrupole_coupling_size_MHz": 5.39, "highest_NQR_line_MHz": 1.61}, "Pt": {"Vzz_1e21_V_per_m2": 7.5, "asymmetry": 0.81, "Vzz_axis": "along b"}, "In": {"Vzz_1e21_V_per_m2": 12.5, "asymmetry": 0.5, "isotope": "115In", "quadrupole_coupling_size_MHz": 233, "highest_NQR_line_MHz": 38.0}}}, "ground_state": {"method": "r²SCAN", "program": "dft", "energy_above_hull_meV_per_atom": 50, "magnetic_order": "none"}, "notes_on_the_results": {"notes": ["By Löwdin's projections in the DFT code, Pt's d orbitals hold 9.42 electrons, and dxy + dx²−y² − (dxz + dyz)/2 − dz² is −0.08, with z along the axis of Vzz. These counts move charge from anions to cations, so they compare only between sites with like neighbours, and to about 0.03 electron. A positive imbalance makes Vzz more positive, but uneven p orbitals, which aren't counted, often outweigh it.", "The gradient at Pt is what is left of large parts that cancel.", "At Mg1, Mg2 and In, a coarser mesh of k-points may change the gradient by up to a quarter, or by 0.04 × 10²¹ V/m² where it is small.", "Where the asymmetry is near 1, Vzz's sign and axis say little."]}, "run_times": {"this_property": ["r²SCAN single point with electric field gradients (10 atoms, 1,936 k-points): 92 s on 4 vCPUs (Intel Xeon).", "r²SCAN single point with electric field gradients on a coarser k-mesh as a check (10 atoms, 972 k-points): 89 s on 4 vCPUs (Intel Xeon).", "r²SCAN single point (10 atoms, 420 k-points): 31 s on 4 vCPUs (AMD EPYC).", "Together these used 14 vCPU-minutes."]}}